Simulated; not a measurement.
{"formula": "La2Ti2O5Se2", "space_group": "C2/m", "property": "infrared spectrum", "method": {"name": "r²SCAN, from the harmonic vibrations at Γ and the Born charges", "program": "dft", "known_error": "In our tests of r²SCAN on 200 measured infrared and Raman lines of 41 crystals, half of the frequencies were within 1.6% and nine in ten within 7%, soft ones worst, but no intensity was compared with a measurement."}, "notes": ["By symmetry, the optical modes are 9Ag + 6Bg, seen in Raman spectra alone; and 6Au + 9Bu, seen in infrared spectra alone.", "Only a few kinds of bond are examined in naming a mode's motion, so it may also stretch others.", "The lines are at their harmonic, transverse frequencies. Stability away from Γ wasn't calculated. Intensities are areas, averaged over directions and for a mole of the formula as it's written. A relative one has the largest as 100, and is null where symmetry forbids the line. Brackets give the direction of the field that is absorbed. Only the main shares of the kinetic energy are given."], "structure": {"cell": {"a": 5.594, "b": 5.588, "c": 12.422, "beta": 102.67}, "sites": [["La", "4i", 0.3429, 0, 0.6853], ["Ti", "4i", 0.0549, 0, 0.1478], ["O", "2a", 0, 0, 0], ["O", "8j", 0.1499, 0.246, 0.8184], ["Se", "4i", 0.2013, 0, 0.4019]], "relaxed_in": "r²SCAN", "starting_structure": "a calculated one from the Alexandria database"}, "values": {"infrared_active_lines": 15, "strongest_line_cm-1": 867, "its_intensity_km_per_mol": 6079, "total_intensity_km_per_mol": 20243, "highest_polar_longitudinal_frequency_cm-1": 1014, "lines": [{"frequency_cm-1": 51, "symmetry": "Ag", "relative_intensity": null, "raman_active": true, "kinetic_energy": "La 55%, Se 24%"}, {"frequency_cm-1": 52, "symmetry": "Bg", "relative_intensity": null, "raman_active": true, "kinetic_energy": "La 54%, Se 24%"}, {"frequency_cm-1": 89, "symmetry": "Ag", "relative_intensity": null, "raman_active": true, "kinetic_energy": "La 64%, Se 29%"}, {"frequency_cm-1": 108, "symmetry": "Bu (⊥ b)", "relative_intensity": 15, "raman_active": false, "kinetic_energy": "Se 67%, Ti 20%"}, {"frequency_cm-1": 131, "symmetry": "Au (∥ b)", "relative_intensity": 7, "raman_active": false, "kinetic_energy": "Ti 57%, Se 24%"}, {"frequency_cm-1": 132, "symmetry": "Bu (⊥ b)", "relative_intensity": 3, "raman_active": false, "kinetic_energy": "Ti 51%, Se 22%, O 19%"}, {"frequency_cm-1": 149, "symmetry": "Bg", "relative_intensity": null, "raman_active": true, "kinetic_energy": "Ti 70%, Se 23%"}, {"frequency_cm-1": 156, "symmetry": "Ag", "relative_intensity": null, "raman_active": true, "kinetic_energy": "Ti 54%, Se 34%"}, {"frequency_cm-1": 174, "symmetry": "Ag", "relative_intensity": null, "raman_active": true, "kinetic_energy": "Se 70%, La 27%"}, {"frequency_cm-1": 175, "symmetry": "Bu (⊥ b)", "relative_intensity": 1, "raman_active": false, "kinetic_energy": "Se 39%, La 35%, Ti 15%"}, {"frequency_cm-1": 181, "symmetry": "Au (∥ b)", "relative_intensity": 3, "raman_active": false, "kinetic_energy": "Se 50%, La 44%"}, {"frequency_cm-1": 187, "symmetry": "Bu (⊥ b)", "relative_intensity": 11, "raman_active": false, "kinetic_energy": "La 47%, Ti 19%, O 19%"}, {"frequency_cm-1": 188, "symmetry": "Bg", "relative_intensity": null, "raman_active": true, "kinetic_energy": "Se 53%, La 38%"}, {"frequency_cm-1": 189, "symmetry": "Ag", "relative_intensity": null, "raman_active": true, "kinetic_energy": "La 44%, Se 43%"}, {"frequency_cm-1": 217, "symmetry": "Au (∥ b)", "relative_intensity": 32, "raman_active": false, "kinetic_energy": "O 77%, Ti 22%", "motion": "stretches Ti–O"}, {"frequency_cm-1": 227, "symmetry": "Bu (⊥ b)", "relative_intensity": 4, "raman_active": false, "kinetic_energy": "O 78%, Ti 18%"}, {"frequency_cm-1": 236, "symmetry": "Bg", "relative_intensity": null, "raman_active": true, "kinetic_energy": "O 87%", "motion": "stretches Ti–O"}, {"frequency_cm-1": 237, "symmetry": "Au (∥ b)", "relative_intensity": 45, "raman_active": false, "kinetic_energy": "O 93%", "motion": "stretches Ti–O"}, {"frequency_cm-1": 275, "symmetry": "Bu (⊥ b)", "relative_intensity": 54, "raman_active": false, "kinetic_energy": "O 75%, Ti 18%", "motion": "stretches Ti–O"}, {"frequency_cm-1": 279, "symmetry": "Ag", "relative_intensity": null, "raman_active": true, "kinetic_energy": "O 78%, Ti 20%", "motion": "stretches Ti–O"}, {"frequency_cm-1": 291, "symmetry": "Au (∥ b)", "relative_intensity": 0, "raman_active": false, "kinetic_energy": "O 99%"}, {"frequency_cm-1": 298, "symmetry": "Bg", "relative_intensity": null, "raman_active": true, "kinetic_energy": "O 100%"}, {"frequency_cm-1": 343, "symmetry": "Ag", "relative_intensity": null, "raman_active": true, "kinetic_energy": "O 56%, Ti 38%"}, {"frequency_cm-1": 401, "symmetry": "Bu (⊥ b)", "relative_intensity": 26, "raman_active": false, "kinetic_energy": "O 83%"}, {"frequency_cm-1": 438, "symmetry": "Bg", "relative_intensity": null, "raman_active": true, "kinetic_energy": "O 100%", "motion": "stretches Ti–O"}, {"frequency_cm-1": 440, "symmetry": "Au (∥ b)", "relative_intensity": 8, "raman_active": false, "kinetic_energy": "O 99%", "motion": "stretches Ti–O"}, {"frequency_cm-1": 462, "symmetry": "Ag", "relative_intensity": null, "raman_active": true, "kinetic_energy": "O 91%", "motion": "stretches Ti–O"}, {"frequency_cm-1": 469, "symmetry": "Bu (⊥ b)", "relative_intensity": 24, "raman_active": false, "kinetic_energy": "O 96%", "motion": "stretches Ti–O"}, {"frequency_cm-1": 572, "symmetry": "Ag", "relative_intensity": null, "raman_active": true, "kinetic_energy": "Ti 52%, O 47%"}, {"frequency_cm-1": 867, "symmetry": "Bu (⊥ b)", "relative_intensity": 100, "raman_active": false, "kinetic_energy": "O 90%", "motion": "stretches Ti–O"}]}, "ground_state": {"method": "r²SCAN", "program": "dft", "energy_above_hull_meV_per_atom": 42, "magnetic_order": "none"}, "notes_on_the_results": {"notes": ["The Born charges, as means over directions and each element's atoms, are 3.93 for La, 6.43 for Ti, −3.16 for O and −2.46 for Se. A line's dipole needn't follow from the mean Born charges, since their principal values run from 5.00 to 8.29 for Ti and from −9.51 to −0.78 for O.", "The remaining notes are on the crystal's structure and ground state.", "At its size, the gap in r²SCAN is typically 20 to 40% too narrow, by our tests, and can be under half the real one."]}, "run_times": {"this_property": ["r²SCAN DFPT Γ-point phonons, permittivity and Born charges with their ground state (11 atoms, 120 k-points, further k-points of its own for the field's response): 71 s on 16 vCPUs (AMD EPYC)."]}}